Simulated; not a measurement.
{"material": "amorphous Si₅₆Y₃₁B₁₃ oxide", "family": "silicate glasses and oxynitrides", "design": {"base": "Si", "second": "Y", "second_percent": 31, "third": "B", "third_percent": 13, "fourth": null, "fourth_percent": 0, "nitrogen": 0}, "nominal_atomic_percent": {"B": 4.68, "O": 64.03, "Si": 20.14, "Y": 11.15}, "method": "One cell of this glass, which learned potentials quenched from the melt and DFT then relaxed. One cell's values scatter about the glass's. Springs kept the hot anions from pairing. So fast a quench leaves more disorder than a real glass has, and the composition may really crystallise or unmix. VASP then calculated the cells in r²SCAN+rVV10 at one k-point, without spin. A cell counts as relaxed if no force is over 0.15 eV/Å. A learned potential proposes how the ions follow a strain or a field, and directions in which it slides are pinned. That can leave one cell's modulus a fifth too high. The moduli are Voigt's averages, an upper bound. Neighbours are counted within 1.32 times the cation's usual distance to its three nearest anions, and their means are over the cations. The mean bond length averages each kind of bond's median. The formation energy is from the elements' crystals and molecules, whose runs had their own cutoff and k-meshes, with no correction. The electrons' responses are plain r²SCAN's. The spectrum is of independent electrons on a finer mesh, with the empty bands raised by HSE06's shift. Tauc's line is fitted where α is 30,000 to 200,000 per cm, and no gap is given where it ends well below the cells' lowest transitions. The index is at 633 nm, from ε∞ in a finite field, with that spectrum's dispersion.", "check_against_measurements": {"summary": "Against measurements on dense films and bulk glasses of oxides and oxynitrides, this method's mean error, and its root-mean-square error in a change, were: density 1% low and 5% (45 cases); Young's modulus 18% low and 21% (29 cases); index 1% high and 3% (34 cases); dielectric constant κ 3% low and 37% (76 cases); Tauc gap 13% low and 23% (31 cases, and 1 with no value). Over amorphous materials of all sorts, they were 1% high and 2% for 50 bond lengths, and 1% high and 13% for 53 coordination numbers. No formation energy or thermal conductivity was compared.", "properties": {"density": {"bar": "met", "least_change_taken_as_resolved": "12%"}, "Young's modulus": {"bar": "missed, with an error in a change of 21% (23% among films), against a bar of 11% and 64% for predicting no change", "least_change_taken_as_resolved": "26%"}, "refractive index": {"bar": "missed, with an error in a change of 4.1% among films, against a bar of 3.5% and 19% for predicting no change", "least_change_taken_as_resolved": "7%"}, "dielectric constant κ": {"bar": "missed, with an error in a change of 37% (45% among films), against a bar of 15% and 90% for predicting no change", "least_change_taken_as_resolved": "57%"}, "Tauc gap": {"bar": "missed, with an error in a change of 23%, against a bar of 9% and 39% for predicting no change", "least_change_taken_as_resolved": "26%"}, "mean bond length": {"bar": "missed, with an error in a change of 2.7% among films, against a bar of 2% and 22% for predicting no change", "least_change_taken_as_resolved": "4%"}, "mean coordination number": {"bar": "missed, with an error in a change of 13% (15% among films), against a bar of 10% and 69% for predicting no change", "least_change_taken_as_resolved": "17%"}}}, "atoms_in_the_cell": {"B": 5, "O": 64, "Si": 20, "Y": 11}, "density_g_per_cm3": 3.303, "youngs_modulus_gpa": 80.16, "mean_coordination": 4.75, "mean_bond_length_angstrom": 1.913, "formation_energy_ev_per_atom": -3.202, "bulk_modulus_gpa": 52.7, "shear_modulus_gpa": 32.154, "failures": [], "structure_from_the_learned_potential": {"cubic_cell_side_angstrom": 10.974, "positions_angstrom": {"B": [[8.443, 2.541, 2.867], [3.162, 6.437, 3.446], [10.938, 1.047, 7.513], [0.099, 8.316, 1.89], [7.654, 8.302, 7.647]], "O": [[1.012, 0.439, 2.828], [2.641, 4.302, 0.826], [8.259, 2.558, 10.8], [3.673, 2.387, 10.247], [2.981, 9.977, 1.599], [8.771, 2.56, 4.252], [5.726, 1.451, 2.868], [10.144, 4.817, 1.127], [1.515, 2.053, 0.885], [10.862, 10.86, 8.229], [8.332, 8.41, 6.376], [0.205, 8.732, 0.633], [1.845, 6.382, 3.212], [6.347, 6.91, 4.331], [9.178, 1.564, 2.184], [10.053, 0.5, 10.796], [9.916, 4.295, 9.358], [0.669, 4.149, 7.227], [5.292, 4.399, 0.985], [3.636, 7.229, 4.493], [8.379, 8.577, 3.748], [7.582, 6.691, 1.905], [4.045, 2.854, 7.668], [5.2, 9.092, 5.51], [8.928, 4.039, 6.508], [7.996, 5.481, 10.392], [2.243, 8.83, 6.872], [3.69, 6.539, 0.141], [5.825, 6.732, 9.688], [4.587, 0.916, 5.012], [8.987, 5.951, 4.014], [7.541, 3.337, 2.334], [2.789, 4.858, 5.801], [7.22, 2.086, 6.494], [0.612, 2.918, 3.343], [10.41, 2.151, 8.224], [4.927, 8.896, 10.904], [6.798, 9.129, 8.152], [3.632, 7.96, 8.88], [9.551, 9.142, 9.616], [8.375, 10.795, 4.909], [4.686, 3.554, 4.185], [10.531, 9.442, 5.118], [2.554, 9.959, 4.376], [10.315, 6.661, 10.221], [10.211, 7.358, 2.352], [0.936, 8.874, 2.823], [4.317, 0.312, 8.397], [0.447, 6.093, 5.467], [7.942, 7.007, 8.146], [7.481, 0.285, 0.613], [1.075, 8.397, 9.231], [4.086, 5.845, 2.605], [1.381, 3.404, 9.618], [6.786, 4.708, 8.143], [5.406, 9.532, 2.452], [8.302, 0.411, 8.841], [0.408, 1.148, 6.265], [6.009, 1.958, 9.385], [4.913, 0.345, 0.396], [3.129, 1.867, 2.943], [6.89, 4.316, 5.047], [5.324, 6.508, 6.535], [1.801, 6.397, 7.723]], "Si": [[4.578, 9.969, 1.175], [9.593, 5.271, 10.678], [4.522, 7.519, 10.143], [2.033, 10.11, 2.875], [8.937, 9.294, 5.114], [7.091, 5.941, 9.135], [5.144, 7.465, 5.247], [9.68, 10.753, 9.36], [7.927, 3.175, 5.586], [4.52, 2.027, 3.802], [2.315, 3.018, 10.847], [10.749, 8.18, 10.138], [8.79, 1.224, 0.558], [8.642, 7.162, 2.955], [1.465, 5.343, 6.505], [0.165, 3.565, 8.6], [2.18, 7.882, 8.186], [4.449, 1.89, 8.842], [3.93, 5.24, 1.067], [1.593, 1.974, 2.493]], "Y": [[6.376, 5.145, 2.933], [10.972, 5.1, 3.159], [6.312, 10.623, 9.65], [6.063, 2.248, 0.746], [3.688, 10.468, 6.38], [1.324, 8.067, 4.966], [6.25, 10.572, 4.036], [7.885, 5.996, 6.04], [10.374, 0.875, 4.437], [4.789, 4.299, 6.303], [8.022, 2.743, 8.515]]}}, "structure_relaxed_by_dft": {"cubic_cell_side_angstrom": 10.959, "positions_angstrom": {"B": [[8.441, 2.539, 2.866], [3.157, 6.439, 3.445], [10.925, 1.038, 7.487], [0.102, 8.302, 1.902], [7.641, 8.287, 7.645]], "O": [[1.011, 0.439, 2.826], [2.625, 4.291, 0.84], [8.27, 2.551, 10.797], [3.671, 2.381, 10.247], [2.979, 9.965, 1.595], [8.77, 2.563, 4.251], [5.724, 1.452, 2.867], [10.126, 4.793, 1.135], [1.498, 2.038, 0.871], [10.849, 10.83, 8.199], [8.319, 8.4, 6.372], [0.198, 8.715, 0.64], [1.839, 6.379, 3.206], [6.332, 6.892, 4.339], [9.18, 1.553, 2.19], [10.066, 0.493, 10.773], [9.907, 4.281, 9.345], [0.674, 4.132, 7.204], [5.283, 4.387, 0.983], [3.628, 7.236, 4.491], [8.359, 8.562, 3.753], [7.549, 6.709, 1.881], [4.048, 2.872, 7.669], [5.2, 9.094, 5.505], [8.923, 4.051, 6.501], [7.982, 5.455, 10.374], [2.235, 8.843, 6.863], [3.675, 6.519, 0.128], [5.822, 6.72, 9.689], [4.57, 0.942, 5.013], [8.938, 5.923, 3.982], [7.534, 3.332, 2.332], [2.778, 4.871, 5.763], [7.238, 2.061, 6.495], [0.61, 2.918, 3.335], [10.401, 2.138, 8.211], [4.914, 8.881, 10.886], [6.783, 9.113, 8.156], [3.631, 7.93, 8.853], [9.532, 9.119, 9.601], [8.36, 10.788, 4.906], [4.679, 3.572, 4.16], [10.517, 9.431, 5.117], [2.562, 9.951, 4.376], [10.3, 6.641, 10.211], [10.195, 7.35, 2.372], [0.94, 8.864, 2.831], [4.318, 0.32, 8.395], [0.414, 6.075, 5.435], [7.929, 6.986, 8.134], [7.496, 0.261, 0.607], [1.078, 8.375, 9.229], [4.082, 5.847, 2.601], [1.391, 3.407, 9.591], [6.759, 4.692, 8.128], [5.399, 9.499, 2.455], [8.299, 0.414, 8.825], [0.413, 1.151, 6.238], [6.011, 1.965, 9.385], [4.924, 0.346, 0.405], [3.126, 1.876, 2.923], [6.875, 4.297, 5.051], [5.297, 6.514, 6.544], [1.773, 6.406, 7.676]], "Si": [[4.575, 9.951, 1.177], [9.578, 5.249, 10.669], [4.513, 7.506, 10.124], [2.037, 10.097, 2.876], [8.922, 9.284, 5.114], [7.076, 5.924, 9.119], [5.13, 7.469, 5.249], [9.675, 10.729, 9.342], [7.925, 3.165, 5.587], [4.512, 2.039, 3.792], [2.305, 3.012, 10.831], [10.732, 8.161, 10.131], [8.802, 1.21, 0.562], [8.619, 7.158, 2.936], [1.445, 5.333, 6.47], [0.167, 3.554, 8.578], [2.173, 7.88, 8.165], [4.449, 1.898, 8.841], [3.919, 5.23, 1.071], [1.587, 1.972, 2.48]], "Y": [[6.379, 5.144, 2.931], [10.959, 5.095, 3.17], [6.316, 10.604, 9.643], [6.067, 2.252, 0.751], [3.685, 10.473, 6.38], [1.321, 8.056, 4.972], [6.241, 10.563, 4.024], [7.872, 5.992, 6.022], [10.356, 0.874, 4.418], [4.776, 4.305, 6.289], [8.01, 2.737, 8.516]]}}, "run_times": ["melt and quench on the learned potential PET-MAD-S 1.6 (with VASP's single points, to correct its pressure), 6 runs (100 to 103 atoms): 4,275 to 7,660 s each on 4 vCPUs (AMD EPYC).", "r²SCAN+rVV10 relaxation in VASP, 6 runs (100 to 103 atoms): 243 to 748 s each on 16 vCPUs (AMD EPYC, Intel Xeon).", "r²SCAN response to a field in VASP, 4 runs (100 to 103 atoms): 1,514 to 2,428 s each on 16 vCPUs (AMD EPYC).", "r²SCAN+rVV10 force constants in VASP, 4 runs (100 to 103 atoms): 514 to 648 s each on 16 vCPUs (AMD EPYC).", "r²SCAN+rVV10 elastic constants in VASP, 6 runs (100 to 103 atoms): 667 to 1,848 s each on 16 vCPUs (AMD EPYC, Intel Xeon).", "HSE06 levels in VASP, 4 runs (100 to 103 atoms): 134 to 267 s each on 16 vCPUs (AMD EPYC, Intel Xeon).", "r²SCAN optical spectrum in VASP, 4 runs (100 to 103 atoms): 650 to 1,662 s each on 16 vCPUs (AMD EPYC, Intel Xeon)."]}